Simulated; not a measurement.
{"series": "infrared bands: on amorphous SiO₂ with 4.1 OH per nm²: first HfL₄ binds at O–H and loses L as HL; then the grafted group loses L as HL to another O–H; and in this step the grafted group loses L as HL to another O–H", "what_changes": "the ligand L", "about": "These values are gathered from the members' own records, and the series may have further members that aren't given here. A pair of members is compared in the methods that have both. The methods disagree on it if two put it in opposite orders, each by more than any stated margin, and it's otherwise too close to tell if one is within that margin. Signs are counted likewise. A percentage is null where the mean size is within the margin. Agreement between methods doesn't show that they're right.", "quantities": [{"quantity": "the harmonic wavenumber of the highest heavy-atom stretch of OH on A, after the step, in cm⁻¹", "methods_and_checks": ["Plane-wave PAW DFT on slabs in VASP 6.6.1, with each method's force constants at its own minimum, for the atoms around the named group alone. In the quantity's name, M stands for an added group's central atom, A for one of the face's own atoms other than C, N, O or a chalcogen, and Hal for a halogen. A mean is over r²SCAN+rVV10's modes of that motion, by our code's assignment, whatever their phase or intensity, so neither it nor a highest mode need be where a member's band peaks. The other methods' modes are matched to those. Anharmonicity, which these values lack, lowers a stretch of H by about 4%, or more if it's hydrogen-bonded. Against 27 measured bands of groups on oxides and nitrides, mostly as powders or films, r²SCAN+rVV10's wavenumbers (with anharmonicity for stretches of H, and otherwise harmonic) are a median 1.5% off, or 27 cm⁻¹, with 11 too high. 25 are within 6%, and the worst is 9% off. Of 24 differences of 20 cm⁻¹ or more between like bands, 19 have the right sign, and their median error is 60%. 2 more measured bands couldn't be matched with a calculated one. 1 hadn't finished, and couldn't turn the verdict. That missed our marks, which were a median of 2.5%, nine in ten within 6%, four signs in five, and differences to 50%."], "members": [{"member": "Cl", "note": "Here it's the highest heavy-atom stretch of OH on Si.", "r²SCAN+rVV10": 952.0, "rev-vdW-DF2": 924.0, "PBEsol": 937.0}, {"member": "NEtMe", "note": "Here it's the highest heavy-atom stretch of OH on Si.", "r²SCAN+rVV10": 1027.0, "rev-vdW-DF2": 1008.0, "PBEsol": 1016.0}], "agreement": {"margin": 10.0, "all methods": {"on_each_member's_sign": {"agree": 2, "disagree": 0}, "on_each_pair's_order": {"agree": 1, "disagree": 0}}, "rev-vdW-DF2 against r²SCAN+rVV10": {"on_each_member's_sign": {"agree": 2, "disagree": 0}, "on_each_pair's_order": {"agree": 1, "disagree": 0}, "mean_difference": -23.5, "mean_absolute_difference_as_percent_of_the_mean_size": 2.4, "mean_absolute_difference_in_changes_between_members_as_percent_of_their_mean_size": 12.0}, "PBEsol against r²SCAN+rVV10": {"on_each_member's_sign": {"agree": 2, "disagree": 0}, "on_each_pair's_order": {"agree": 1, "disagree": 0}, "mean_difference": -13.0, "mean_absolute_difference_as_percent_of_the_mean_size": 1.3, "mean_absolute_difference_in_changes_between_members_as_percent_of_their_mean_size": 5.3}}}]}